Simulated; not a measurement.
{"property": "XPS core-level shifts at a defect", "host": "monoclinic HfO₂", "formula": "HfO2", "space_group": "P2_1/c", "defect": "N on a site of O next to Sr on a site of Hf", "symbol": "N_O–Sr_Hf(-1)", "charge": -1, "series": ["Core-level shifts of N in monoclinic HfO₂", "Core-level shifts of Sr in monoclinic HfO₂", "Core-level shifts of the host's atoms around a guest on a site of O next to Sr on a site of Hf in monoclinic HfO₂"], "method": "Every value is calculated by DFT, and not measured, in the plane-wave PAW program VASP 6.6.1. The cell has 144 sites, on a lattice from r²SCAN in our DFT code, with one mean-value k-point, a cutoff of 410 eV and the PAW files Hf_sv_GW, N, O and Sr_sv. The start is the lowest state of this charge in an earlier search of many sites, shapes and spins, in r²SCAN and HSE06. Its relaxation is in the meta-GGA r²SCAN, as a closed shell. That state's bonds, charges and core levels are used to choose at most three atoms, within 5.5 Å of the defect. On that structure, r²SCAN, the screened hybrid HSE06 and the GGA PBEsol give each one's binding energy as the difference of two total energies (ΔSCF), without and with a whole core hole. Its electron leaves the cell, the valence electrons relax, and the atoms and the other core electrons are held. The hole has no spin, and there is no spin–orbit coupling. Such an energy holds a constant of the PAW file, so only its shift is given, from a reference in the same supercell. Our own code aligns each cell with the perfect one by its far atoms' core levels, and takes out the potential of a charged defect's images, as Kumagai and Oba's point charges (Phys. Rev. B 89, 195205) in the crystal's calculated static permittivity. Bader charges are from critic2, with the smooth valence density summed in the whole density's basins, so they can differ from all-electron ones. The warm-ups start from neutral atoms' density, which in a charged cell draws a harmless warning from VASP's mixer (BRMIX).", "definitions": "A positive shift is to a higher binding energy. It's that between two peaks of one sample, with one Fermi level, in the limit of few defects. A defect that moves the Fermi level also moves all the peaks together, which isn't counted. A charged defect's own potential is counted, with no screening by free carriers or by a nearby defect of the other sign. The initial-state part is from the Kohn–Sham core level in the ground state, and the screening part is the rest, which is negative where the electrons screen the hole better than at the reference. The final state is the one that an SCF with a closed shell reached, and there are no satellites, widths or intensities. Few atoms lie beside a dilute defect, so a shift doesn't show that its peak could be seen. A small v is a vacancy.", "lab_check": "This method missed its lab check, whose mark was a mean miss of 25%. On 36 shifts of a host's atom with one or two known bonds changed, r²SCAN's mean miss was 0.63 eV, or 56% of the measured shifts' mean size (59% in HSE06 and 52% in PBEsol). Of the 34 that were measured at 0.3 eV or more, it gave 33 the right sign and 1 almost no shift, but it gave the smaller shift of Si–H in silicon the wrong sign. All are lines of O, C, Si, Ge or As, so no metal's line was checked, and none was measured at a lone defect in a bulk crystal. They are of the same bond at a surface, at an interface or in a film, where its strain, screening and charge differ. Our shift was too large in 13 of the 14 where our defect was charged (mostly O–H), and too small in 15 of the 22 where it was neutral. On 6 shifts between two forms of a guest, mostly in heavily doped or implanted samples, r²SCAN's mean miss was 2.55 eV (89%), with every sign right. Most of that miss is from two shifts in SiO₂ between forms of opposite charge, which it made about 2.5 times too large.", "known_error": "In our tests in r²SCAN, a cell about twice as large moved 35 shifts at 16 charged defects by a mean 0.02 eV (1.5% of their mean size) and at most 0.08, and 12 shifts at 6 neutral ones by a mean 0.04 eV (6%) and at most 0.15, at a deep defect in silicon. A cutoff of 600 eV with harder PAW files for the light elements moved 20 shifts by a mean 0.01 eV (0.7%). Like atoms' core levels in the perfect cells differ by up to 0.04 eV, and mostly by under 0.01, so a shift of under 0.1 eV means little. Searching 61 defects again, with three times the random moves, found a lower state at 7 of their 183 stable charges (4%).", "notes": ["In our tests on a few gas molecules, this PAW file for Hf, with its frozen core, made Hf 4f shifts from the HfO₂ molecule's line about 0.3 eV (19%) larger than all-electron ΔSCF's in PySCF."], "lines": [{"line": "N 1s", "atom": "N1", "which": "the defect's own N", "neighbours_in_r²SCAN": "1 O at 1.54 Å, 3 Hf at 2.05 to 2.56 Å and 1 Sr at 2.68 Å", "Bader_charge_in_r²SCAN_e": -0.97, "against": "the line of N_O(-1) in the same crystal", "shift_eV": {"r²SCAN": 2.65, "HSE06": 2.7, "PBEsol": 2.49}, "agreement_between_methods": "The three methods agree on the sign. They span 0.21 eV, or 8% of their mean size.", "parts_in_r²SCAN_eV": {"initial_state": 2.27, "screening": 0.38}, "alignment_and_images_included_in_r²SCAN_eV": -0.03, "reference_sites_in_r²SCAN": [{"neighbours": "4 Hf at 2.10 to 2.17 Å and 4 O at 2.57 to 2.70 Å", "Bader_charge_e": -1.7}]}, {"line": "Sr 3d", "atom": "Sr2", "which": "the defect's own Sr", "neighbours_in_r²SCAN": "6 O at 2.27 to 2.64 Å and 1 N at 2.68 Å", "Bader_charge_in_r²SCAN_e": 1.6, "against": "the line of Sr_Hf(-2) in the same crystal", "shift_eV": {"r²SCAN": 1.32, "HSE06": 1.35, "PBEsol": 1.25}, "agreement_between_methods": "The three methods agree on the sign. They span 0.10 eV, or 8% of their mean size.", "parts_in_r²SCAN_eV": {"initial_state": 1.29, "screening": 0.03}, "alignment_and_images_included_in_r²SCAN_eV": 0.21, "reference_sites_in_r²SCAN": [{"neighbours": "7 O at 2.27 to 2.46 Å", "Bader_charge_e": 1.57}]}, {"line": "Hf 4f", "atom": "Hf5", "which": "the Hf whose bonds the defect changes most, or one of several such, which is on or near a site of its own, 2.1 Å from the nearest part of the defect", "neighbours_in_r²SCAN": "6 O at 1.96 to 2.40 Å and 1 N at 2.10 Å", "Bader_charge_in_r²SCAN_e": 2.55, "against": "the line of Hf in the perfect crystal", "shift_eV": {"r²SCAN": -0.63, "HSE06": -0.63, "PBEsol": -0.6}, "agreement_between_methods": "The three methods agree on the sign. They span 0.03 eV, or 5% of their mean size.", "parts_in_r²SCAN_eV": {"initial_state": -0.58, "screening": -0.05}, "alignment_and_images_included_in_r²SCAN_eV": -0.2, "reference_sites_in_r²SCAN": [{"neighbours": "7 O at 2.04 to 2.25 Å", "Bader_charge_e": 2.65}]}], "structure_in_r²SCAN": {"shape": "One N lies between the sites, with 1 O at 1.54 Å, 3 Hf at 2.05 to 2.56 Å and 1 Sr at 2.68 Å. One Sr lies 0.39 Å from a 7-fold site of Hf, with 6 O at 2.27 to 2.64 Å and 1 N at 2.68 Å. A 3-fold site of O is empty, 1.08 Å from the N and 1.68 Å from the Sr. Those two atoms are 2.68 Å apart. The empty site of O is of kind 2 of 2, which has 3 Hf at 2.04 to 2.14 Å in the perfect crystal.", "largest_force_eV_per_Å": 0.03, "triplet_above_the_closed_shell_at_this_structure_and_k_point_eV": 3.3, "nearest_and_most_shifted_atoms": {"columns": "atom, x, y and z (Å from the defect's middle), Bader charge (e), and initial-state shift (eV; Hf 4f, N 1s, O 1s and Sr 3d) from its own site in the perfect crystal, or for one of the defect's own atoms from its reference", "rows": ["N1 -1.174 -0.310 -0.259 -0.97 +2.27", "Sr2 1.298 0.573 0.294 +1.60 +1.29", "O3 -2.458 -0.601 -1.058 -0.96 +1.86", "Hf4 -1.319 -2.006 0.893 +2.56 -0.38", "Hf5 -0.849 0.461 -2.181 +2.55 -0.58", "O6 0.374 2.529 0.987 -1.29 -0.91", "O7 2.391 -0.813 1.807 -1.34 -0.60", "O8 0.806 1.462 -1.879 -1.28 -0.51", "O9 2.790 -0.875 -1.002 -1.34 -0.51", "Hf10 -3.406 0.837 0.253 +2.64 -0.06", "O11 -1.976 2.083 -0.812 -1.34 -0.39", "O12 2.774 1.908 1.963 -1.34 -0.65", "O13 3.233 1.970 -0.828 -1.34 -0.71", "O14 -0.441 -1.030 2.502 -1.32 +0.20", "O15 -2.917 -0.722 1.735 -1.36 -0.26", "O16 0.510 -2.791 0.930 -1.31 +0.22"]}, "references": {"N_O(-1)": "One N lies on a 4-fold site of O, with 4 Hf at 2.10 to 2.17 Å and 4 O at 2.57 to 2.70 Å. The site of O that holds N is of kind 1 of 2, which has 4 Hf at 2.14 to 2.25 Å in the perfect crystal.", "Sr_Hf(-2)": "One Sr lies on a 7-fold site of Hf, with 7 O at 2.27 to 2.46 Å."}, "primitive_cell_Å": ["5.1136 0.0000 -0.0068", "0.0000 5.1816 0.0000", "-0.8647 0.0000 5.2237"], "supercell_matrix": [[-1, 2, -1], [1, 2, 1], [2, -1, -1]], "nearest_image_Å": 12.4}, "run_times": ["r²SCAN relaxation in VASP, with core levels and a triplet's single point, 3 runs (144 atoms): 472 to 1,126 s each on 16 vCPUs (AMD EPYC).", "r²SCAN relaxation of the perfect cell in VASP, with core levels and Bader charges (144 atoms): 341 s on 16 vCPUs (AMD EPYC).", "r²SCAN single point in VASP, and its Bader charges in critic2, 4 runs (144 atoms): 270 to 315 s each on 16 vCPUs (AMD EPYC, Intel Xeon).", "r²SCAN single points without a core hole and with each, in VASP, from a semilocal warm-up, 5 runs (144 atoms): 404 to 2,024 s each on 16 vCPUs (AMD EPYC, Intel Xeon).", "HSE06 single point without a core hole, in VASP, from a semilocal warm-up, 4 runs (144 atoms): 1,096 to 1,633 s each on 16 vCPUs (AMD EPYC, Intel Xeon).", "HSE06 single point with a core hole, in VASP, from a semilocal warm-up, 8 runs (144 atoms): 1,254 to 2,022 s each on 16 vCPUs (AMD EPYC, Intel Xeon).", "PBEsol single points without a core hole and with each, in VASP, from a semilocal warm-up, 5 runs (144 atoms): 265 to 746 s each on 16 vCPUs (AMD EPYC).", "PBEsol single point without a core hole, in VASP, from a semilocal warm-up (144 atoms): 222 s on 16 vCPUs (AMD EPYC)."]}